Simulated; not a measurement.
{"formula": "C10H12F6O6", "space_group": "P2_1/c", "property": "effective masses", "method": {"name": "r²SCAN+rVV10 without spin–orbit coupling or phonons, as the bare bands' conductivity masses, averaged over each edge's carriers at 300 K", "program": "The DFT code and BoltzTraP2 26.3.1"}, "notes": ["A carrier's mass is the harmonic mean over directions.", "The distance to the next band is the least at one k-point, among the states within 0.1 eV of the edge.", "A density-of-states mass gives the effective density of states at 300 K, and can lie under the conductivity mass where a band isn't parabolic.", "Values are capped at 50 mₑ. A heavier mass is only rough, and the interpolation's noise can make it far too light.", "Coordinates of k are in the reciprocal axes of the conventional cell.", "The remaining notes are on the crystal's structure and ground state.", "In a crystal of molecules, the gap in r²SCAN+rVV10 was typically 35 to 45% narrower than by G₀W₀ in our tests."], "structure": {"cell": {"a": 6.997, "b": 4.917, "c": 17.996, "beta": 99.98}, "sites": [["C", "4e", 0.0758, 0.0191, 0.1089], ["C", "4e", 0.0927, 0.5324, 0.5276], ["C", "4e", 0.1697, 0.1075, 0.82], ["C", "4e", 0.3243, 0.1776, 0.3155], ["C", "4e", 0.4299, 0.0993, 0.3944], ["H", "4e", 0.028, 0.2254, 0.1187], ["H", "4e", 0.1337, 0.7448, 0.5215], ["H", "4e", 0.2117, 0.523, 0.6471], ["H", "4e", 0.2127, 0.0914, 0.015], ["H", "4e", 0.2509, -0.0057, 0.2902], ["H", "4e", 0.4773, 0.6239, 0.2454], ["O", "4e", 0.0686, 0.172, 0.8728], ["O", "4e", 0.1488, 0.5921, 0.2802], ["O", "4e", 0.4586, 0.2196, 0.7736], ["F", "4e", 0.3231, 0.5617, 0.9312], ["F", "4e", 0.4057, 0.037, 0.6102], ["F", "4e", 0.4801, 0.1789, 0.937]], "relaxed_in": "r²SCAN+rVV10", "starting_structure": "a measured one from the Crystallography Open Database"}, "values": {"electron_mass_mₑ": 5.3, "electron_masses_by_direction_mₑ": {"along b": 1.9, "at 6° from c": 35, "at 6° from the normal to the bc plane": "over 50"}, "electron_density_of_states_mass_mₑ": 13, "effective_density_of_conduction_states_at_300_K_per_cm3": 1.1e+21, "conduction_bottom_at": "near k = (0.5, 0.43, 0)", "distance_to_the_next_conduction_band_eV": 0.0, "hole_mass_mₑ": 43, "hole_masses_by_direction_mₑ": {"along a": 21, "along b": "over 50", "normal to the ab plane": "over 50"}, "hole_density_of_states_mass_mₑ": 20, "effective_density_of_valence_states_at_300_K_per_cm3": 2.3e+21, "valence_top_at": "zone-boundary point k = (0.5, 0, 0)", "distance_to_the_next_valence_band_eV": 0.0}, "ground_state": {"method": "r²SCAN+rVV10", "program": "dft", "energy_above_hull_meV_per_atom": 234, "magnetic_order": "none"}, "notes_on_the_results": {"notes": ["Electrons, whose edge lies at a point near k = (0.5, 0.43, 0): 1.90 mₑ along b, 35.1 at 6° from c and 130 at 6° from the normal to the bc plane, with a harmonic mean of 5.32. Their density-of-states mass, with all bands and valleys, is 12.7 mₑ. At the edge's own wavevector, the next band lies 0.02 eV higher. Among the states within 0.1 eV of the edge, that vertical distance falls to zero.", "Holes, whose edge lies at the zone-boundary point k = (0.5, 0, 0): 21.4 mₑ along a, 55 along b and 180 normal to the ab plane, with a harmonic mean of 42.5. Their density-of-states mass, with all bands and valleys, is 20.1 mₑ. At the edge's own wavevector, the next band lies 0.02 eV lower. Among the states within 0.1 eV of the edge, that vertical distance falls to zero.", "The remaining notes are on the crystal's structure and ground state.", "Its volume ends 6% smaller than in the measured structure from which it began. The calculation leaves out thermal and zero-point expansion."], "on_the_method": {"known_error": "We have no test on crystals of molecules or on bands as narrow as its electrons' and holes', whose masses depend strongly on the functional, and whose real carriers often hop as small polarons."}}, "run_times": {"this_property": ["r²SCAN+rVV10 single point with band energies, 7 runs (68 atoms, 18 k-points): from 8 s (bands at 1 k-point) to 2.3 min (bands at 320 k-points) on 16 vCPUs, summing to 7.0 min.", "BoltzTraP2, band interpolation and Boltzmann transport (68 atoms, 12 bands, 688 irreducible k-points): 17 s on 4 vCPUs (Intel Xeon).", "Together these used 1.9 vCPU-hours."]}}